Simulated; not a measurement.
{"formula": "Zn3Ga3Al", "space_group": "R-3", "property": "plasma frequency and Fermi velocity", "method": {"name": "r²SCAN", "program": "The DFT code and BoltzTraP2 26.3.1", "known_error": "In our tests on 28 metals, its plasma frequencies missed the measured ones by 13% in the median and were mostly too high, most of all in the magnets Fe and FeSn, at 1.7 and 2.6 times the measured."}, "notes": ["BoltzTraP2 interpolated the bands from 12364 irreducible k-points. The sums over the Fermi surface are at 300 K, without spin–orbit coupling. The plasma frequency is Drude's, unscreened. All electrons are taken to have one mean free path λ, which isn't calculated. Correlations that make electrons heavier are left out."], "values": {"plasma_frequency_eV": 9.31, "rms_fermi_velocity_1e5_m_per_s": 12.9, "resistivity_times_mean_free_path_1e-16_ohm_m2": 7.76, "lowest_plasma_frequency_eV": 8.56, "highest_plasma_frequency_eV": 9.66, "resistivity_times_mean_free_path_along_best_axis_1e-16_ohm_m2": 7.35, "resistivity_times_mean_free_path_along_worst_axis_1e-16_ohm_m2": 8.74}, "structure": {"cell": {"a": 7.428, "c": 13.984}, "sites": [["Zn", "18f", 0.0565, 0.2352, 0.4166], ["Ga", "18f", 0.0379, 0.2374, 0.9152], ["Al", "6c", 0, 0, 0.2529]], "relaxed_in": "r²SCAN", "starting_structure": "a calculated one from the Alexandria database"}, "ground_state": {"method": "r²SCAN", "program": "dft", "energy_above_hull_meV_per_atom": 94, "magnetic_order": "none"}, "notes_on_the_results": {"notes": ["The plasma frequency is 9.66 eV in the ab plane and 8.56 along c, with a root mean square of 9.31. On their own k-mesh, these sums have 0.31 states per eV and atom at the Fermi level.", "The resistivity times λ is 7.35 × 10⁻¹⁶ Ω m² in the ab plane and 8.74 along c, with a harmonic mean of 7.76."]}, "run_times": {"this_property": ["r²SCAN single point with band energies, 18 runs (14 atoms, 6×6×6 k-mesh): from 12 s (bands at 70 k-points) to 67 s (bands at 1,766 k-points) on 16 vCPUs (AMD EPYC), summing to 12 min.", "BoltzTraP2, band interpolation and Boltzmann transport, 4 runs (14 atoms, 8 bands): from 14 s (193 irreducible k-points) to 24 s (1,512 irreducible k-points) on 4 vCPUs (AMD EPYC), summing to 73 s.", "BoltzTraP2, band interpolation and Boltzmann transport, 2 runs (14 atoms, 8 bands): 46 s (3,658 irreducible k-points) and 9.6 min (12,364 irreducible k-points) on 32 vCPUs.", "Together these used 8.8 vCPU-hours."]}}